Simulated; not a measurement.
{"formula": "YCuOS", "space_group": "P2_1", "property": "band gap", "method": {"name": "HSE06, without phonons or spin–orbit coupling, but for the values that name the coupling", "program": "dft", "known_error": "In our tests on 80 compounds of Cu or Ag, HSE06 missed the measured gap by 0.35 eV on average, and was usually too narrow."}, "notes": ["Coordinates of k are in the reciprocal axes of the conventional cell."], "caution": "The crystal's structure or ground state is in some doubt; see the notes after the results.", "values": {"band_gap_eV": 2.99, "gap_type": "indirect", "valence_top_at": "zone-boundary point k = (0.5, 0.5, 0)", "conduction_bottom_at": "Γ", "least_direct_gap_eV": 3.19, "least_direct_gap_at": "Γ", "band_gap_with_spin_orbit_eV": 2.98}, "structure": {"cell": {"a": 5.605, "b": 5.603, "c": 10.381, "beta": 91.95}, "sites": [["Y", "2a", 0.0056, 0.0003, 0.1027], ["Y", "2a", 0.4945, 0.0002, 0.8966], ["Cu", "2a", 0.0007, 0.0188, 0.6913], ["Cu", "2a", 0.2576, 0.27, 0.5012], ["O", "2a", 0.25, 0.2487, 0.0006], ["O", "2a", 0.2509, 0.7495, 1], ["S", "2a", 0.2666, 0.2494, 0.2974], ["S", "2a", 0.2697, 0.289, 0.7054]], "relaxed_in": "r²SCAN", "starting_structure": "a calculated one from the Open Quantum Materials Database"}, "ground_state": {"method": "r²SCAN", "program": "dft", "energy_above_hull_meV_per_atom": 138, "band_gap_eV": 2.07, "magnetic_order": "none"}, "notes_on_the_results": {"notes": ["The gap with spin–orbit coupling is HSE06's, less the 0.01 eV that the coupling takes from the gap in r²SCAN on this structure.", "The remaining notes are on the crystal's structure and ground state.", "Another structure of this formula, one built by analogy with a form of LaCuOS, in space group P4/nmm, lies 102 meV per atom below the crystal."]}, "run_times": {"this_property": ["HSE06 single point with band energies (16 atoms, 32 k-points, bands at 5 k-points): 71 s on 16 vCPUs (Intel Xeon).", "r²SCAN+SOC single point with band energies (16 atoms, 36 k-points, with a search for the band edges over many further k-points): 48 s on 16 vCPUs (AMD EPYC).", "Together these used 32 vCPU-minutes.", "Of these, the runs added for a study of the band edges with spin–orbit coupling (methods run: r²SCAN+SOC) used 13 vCPU-minutes.", "A calculation may also rest on runs that weren't added for it."]}}